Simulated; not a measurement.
{"formula": "Ni5Cu2Al", "space_group": "Pbam", "property": "electric field gradients and quadrupole couplings", "method": {"name": "r²SCAN", "program": "our DFT code", "known_error": "In our tests on 74 crystals, none a known magnet or with a U, 83 quadrupole couplings lay typically 10% from the measured ones, but small ones can be far off, and in four salts with nearly degenerate d orbitals Fe's Mössbauer splittings were mostly 1.6 to 3 times too large."}, "notes": ["The gradients are for atoms at rest. Vzz is the tensor's principal value of largest size. A coupling is the size of eQVzz/h, for the isotope's tabulated quadrupole moment Q (Stone, IAEA, INDC(NDS)-0833, 2021). A site's number counts its element's sites in the structure's order.", "The gradients are those of the magnetic state, whose order, uneven filling of the orbitals or slight distortion can give a site a gradient or an asymmetry that the structure's symmetry forbids. Where it makes a site's atoms differ, the largest is given. An NQR line leaves out the hyperfine field of that order, which would split it."], "caution": "Some of these results are doubtful; see the notes after them.", "values": {"sites": {"Ni1": {"Vzz_1e21_V_per_m2": 1.03, "asymmetry": 0.95, "isotope": "61Ni", "quadrupole_coupling_size_MHz": 4.04, "highest_NQR_line_MHz": 2.3}, "Ni2": {"Vzz_1e21_V_per_m2": 0.66, "asymmetry": 0.97, "isotope": "61Ni", "quadrupole_coupling_size_MHz": 2.58, "highest_NQR_line_MHz": 1.48}, "Ni3": {"Vzz_1e21_V_per_m2": -1.28, "asymmetry": 0.44, "isotope": "61Ni", "quadrupole_coupling_size_MHz": 5.03, "highest_NQR_line_MHz": 2.59}, "Cu": {"Vzz_1e21_V_per_m2": -1.31, "asymmetry": 0.1, "Vzz_axis": "at 41° to its shortest bond (to Ni)", "isotope": "63Cu", "quadrupole_coupling_size_MHz": 6.99, "highest_NQR_line_MHz": 3.5}, "Al": {"Vzz_1e21_V_per_m2": -0.79, "asymmetry": 0.43, "isotope": "27Al", "quadrupole_coupling_size_MHz": 2.81, "highest_NQR_line_MHz": 0.814}}}, "structure": {"cell": {"a": 4.946, "b": 9.89, "c": 3.576}, "sites": [["Ni", "2a", 0, 0, 0], ["Ni", "4g", 0.0149, 0.2499, 0], ["Ni", "4h", 0.2383, 0.6242, 0.5], ["Cu", "4h", 0.2346, 0.8721, 0.5], ["Al", "2c", 0, 0.5, 0]], "relaxed_in": "r²SCAN", "starting_structure": "a calculated one from the Alexandria database"}, "ground_state": {"method": "r²SCAN", "program": "our DFT code", "energy_above_hull_meV_per_atom": 75, "magnetic_order": "ferromagnetic"}, "notes_on_the_results": {"notes": ["Among the atoms of Cu, Vzz lies along 2 different directions.", "By Löwdin's projections, Cu's d orbitals hold 9.72 electrons, and dxy + dx²−y² − (dxz + dyz)/2 − dz² is −0.01, with z along the axis of Vzz. These counts move charge from anions to cations, so they compare only between sites with like neighbours, and to about 0.03 electron. A positive imbalance makes Vzz more positive, but uneven p orbitals, which aren't counted, often outweigh it.", "The gradient at Ni1, Ni2 and Ni3 is less sure than the known error says. In our repeats of gradients over 0.3 × 10²¹ V/m² that passed our other checks, our DFT code's and VASP's sizes differed by over a quarter at 17 of 48 sites of Ni and 12 of 44 of Ir, against 4% of all others.", "At Ni1, Ni2, Ni3 and Al, a coarser mesh of k-points may change the gradient by up to a quarter, or by 0.04 × 10²¹ V/m² where it is small.", "Where the asymmetry is near 1, Vzz's sign and axis say little.", "The remaining notes are on the crystal's structure and ground state.", "Another structure of this formula, one from Alexandria in space group I4/mmm, lies 42 meV per atom below the crystal.", "DFT often gives a metal weak moments that the real one lacks, so this one's may not be real."]}, "run_times": {"this_property": ["Our DFT code, r²SCAN single point with electric field gradients, 2 runs (16 atoms, spin-polarised): 99 s (512 k-points) and 4.0 min (1,100 k-points) on 16 vCPUs (Intel Xeon).", "Our DFT code, r²SCAN single point (16 atoms, 512 k-points, spin-polarised): 2.6 min on 16 vCPUs (Intel Xeon).", "Together these used 2.2 vCPU-hours."]}}